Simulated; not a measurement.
{"formula": "MgMn4O4F6", "space_group": "P1", "property": "refractive index and optical absorption", "method": {"name": "r²SCAN+U by independent particles, moved to HSE06's gap, without excitons, local fields, phonons or spin–orbit coupling", "program": "dft", "known_error": "We have no test on magnets, and in our tests on 54 other crystals with direct gaps over 1.2 eV, it missed the refractive index measured below the gap by 3% on average."}, "notes": ["In a magnet one shift for all transitions is crude, and those within an ion's own shell, which colour many such crystals, are missing.", "The onsets share the error of HSE06's gap. In our tests on 44 magnetic insulators of 3d metals, HSE06 missed the measured gap, mostly an edge of absorption, by 0.7 eV on average, and was usually too wide.", "Coordinates of k are in the reciprocal axes of the conventional cell.", "The remaining notes are on the crystal's structure and ground state.", "In our tests on five chlorides and bromides, the gap in r²SCAN with a U was up to 1.5 eV too narrow. We have tested no fluoride, whose gap may be several eV too narrow.", "r²SCAN+U can choose the wrong magnetic order, or give one to a crystal that really has none."], "caution": "The crystal's structure or ground state is in some doubt; see the notes after the results.", "structure": {"cell": {"a": 4.977, "b": 5.905, "c": 6.784, "alpha": 72.93, "beta": 89.76, "gamma": 65.77}, "sites": [["Mg", "1a", 0, 0, 0], ["Mn", "1a", 0.2578, 0.4744, 0.9819], ["Mn", "1a", 0.3041, 0.4803, 0.4841], ["Mn", "1a", 0.6622, 0.6992, 0.2426], ["Mn", "1a", 0.6842, 0.7319, 0.7242], ["O", "1a", 0.0923, 0.5078, 0.7215], ["O", "1a", 0.4051, 0.5473, 0.2059], ["O", "1a", 0.5215, 0.6772, 0.5013], ["O", "1a", 0.8516, 0.7154, 0.9873], ["F", "1a", 0.0512, 0.3588, 0.3924], ["F", "1a", 0.2827, 0.8577, 0.8132], ["F", "1a", 0.2929, 0.0941, 0.0959], ["F", "1a", 0.622, 0.1072, 0.6168], ["F", "1a", 0.6622, 0.3347, 0.9146], ["F", "1a", 0.8779, 0.8903, 0.2832]], "relaxed_in": "r²SCAN+U (U = 1.7 eV on Mn)", "starting_structure": "a calculated one from the Materials Project"}, "values": {"refractive_index_at_long_wavelengths": 1.82, "electronic_permittivity": 3.31, "refractive_index_at_589_nm": 1.87, "refractive_index_at_589_nm_by_polarisation": {"nearly perpendicular to the ac plane": 1.67, "at 11° from a": 1.86, "at 11° from c": 2.05}, "birefringence_at_long_wavelengths": 0.323, "birefringence_at_589_nm": 0.376, "abbe_number": 22, "onset_of_direct_absorption_at_1_per_μm_eV": 3.59, "onset_above_band_gap_eV": 0.1, "onset_of_direct_absorption_at_10_per_μm_eV": 4.34, "direct_absorption_at_589_nm_per_μm": 0, "efficiency_of_an_ideal_solar_cell_0.5_μm_thick_by_direct_absorption_percent": 0.9}, "ground_state": {"method": "r²SCAN+U", "program": "dft", "energy_above_hull_meV_per_atom": 75, "magnetic_order": "ferrimagnetic"}, "notes_on_the_results": {"notes": ["Every transition is moved up by 1.61 eV, which makes the least direct gap 3.56 eV, as in HSE06. The band gap in HSE06 is 3.49 eV, and without a phonon or the flip of a spin nothing is absorbed between the two.", "The transition across r²SCAN+U's least direct gap, at the zone-boundary point k = (0.5, 0, 0), is weak: its Kane energy 2|p|²/m is 0.02 eV, as a mean over polarisations. No transition at that point up to 3.0 eV higher has a mean Kane energy of 1 eV.", "The polarisations' onsets lie close together: their spread, from where one reaches 1 per μm to where all do, is 0.04 eV.", "Up to 11 eV, the mean ε₂, smoothed by 0.1 eV, has peaks of 1.6 at 4.6 eV and 4.3 at 6.9 eV.", "The remaining notes are on the crystal's structure and ground state.", "Learned potentials relaxed some other structures of this formula and put them higher, and DFT didn't calculate them, so one may still be lower.", "Its opposed Mn moments are equal, as in an antiferromagnet, and it counts as ferrimagnetic only because no symmetry relates their sites."]}, "run_times": {"this_property": ["HSE06 single point with band energies (15 atoms, 48 k-points, bands at 2 k-points, spin-polarised): 56 s on 16 vCPUs (AMD EPYC).", "r²SCAN+U single point with independent-particle optics (15 atoms, 280 k-points, 129 bands, k·p interpolation between the k-points, spin-polarised): 2.8 min on 16 vCPUs (AMD EPYC).", "r²SCAN+U single point with independent-particle optics (15 atoms, 280 k-points, 1 k-point for the optics, 41 empty bands, spin-polarised): 98 s on 16 vCPUs (AMD EPYC).", "Together these used 85 vCPU-minutes."]}}